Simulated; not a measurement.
{"formula": "VO(PO4)", "space_group": "P4/n", "property": "point defect", "of": {"defect": "S on O's site", "site": ["O", "2c", 0.25, 0.25, 0.7458]}, "method": {"name": "DD-RSH-CAM supercell at one k-point, with the atoms held where r²SCAN+rVV10 left them after a search in PBEsol, and corrected for its size", "program": "VASP 6.6.1, with our DFT code for the band gap and the permittivities, and pydefect 0.10.1 for the correction", "known_error": "This sort of defect wasn't checked systematically, but donors' levels deeper than 0.1 eV were 0.4 eV from measured ones on average, and anion vacancies' 0.2 eV."}, "notes": ["Charges from +4 to −2 were calculated, in a supercell of 84 atoms whose images lie 9.7 Å apart. There, at one mean-value k-point, away from Γ, VASP relaxed 26 defect structures with PBEsol, and then, with r²SCAN+rVV10, the best at each charge that the defect held. A relaxation stops, often at its first step in the second functional, once it is predicted to gain under 4 meV more in the first or 8 meV in the second, and that gain is counted. One that runs out of steps may have up to 50 meV left. The size correction (after Kumagai and Oba) uses a static permittivity of 3.8 to 18.3 by axis. Of two sites it is on the one that is lowest at a charge of 0, by 0.67 eV in PBEsol. Its other charges were started only there, and on another site its levels may differ.", "No charge more positive than +4 was calculated, though it may reach one, so a level may be missing. An electron that might trap itself beside it wasn't sought. Only the nearest neighbours are listed, so longer bonds may be left out.", "The remaining notes are on the crystal's structure and ground state.", "The gap in r²SCAN+rVV10 is typically 20 to 30% too narrow, by our tests."], "caution": "Some of these results are doubtful; see the notes after them.", "values": {"host_band_gap_eV": 4.75, "stable_charges": null, "transition_levels": [{"charges": "+4/+1", "above_valence_band_eV": null, "below_conduction_band_eV": null}, {"charges": "+1/0", "above_valence_band_eV": 2.69, "below_conduction_band_eV": 2.06}]}, "structure": {"origin_choice": 2, "cell": {"a": 6.16, "c": 4.156}, "sites": [["V", "2c", 0.25, 0.25, 0.1235], ["P", "2a", 0.25, 0.75, 0], ["O", "2c", 0.25, 0.25, 0.7458], ["O", "8g", 0.0486, 0.7272, 0.7845]], "relaxed_in": "r²SCAN+rVV10", "starting_structure": "a calculated one from the Materials Project"}, "ground_state": {"method": "r²SCAN+rVV10", "program": "our DFT code", "energy_above_hull_meV_per_atom": 21, "magnetic_order": "none"}, "notes_on_the_results": {"notes": ["VASP then ran DD-RSH-CAM on five of the defect's structures and on the perfect cell, with the atoms held. Those are the states that were stable in r²SCAN or might become so, and the hybrid hasn't tested any other charge. The valence-band top is the perfect cell's highest level, moved by r²SCAN's step from its k-point to the true top, and the gap of 4.7 eV is DD-RSH-CAM's by our DFT code. DD-RSH-CAM's share of exact exchange falls from 100% at short range to 24% at long range, which is the inverse of the crystal's electronic permittivity, and is half way between at 0.3 Å. Where a band edge is made of d levels whose shell isn't full, DD-RSH-CAM's gap can be far too wide: by 1 to 3 eV in the monoxides from MnO to NiO (Liu et al., 2020, J. Phys.: Condens. Matter 32, 015502). In our tests it is 0.7 eV too wide in TiO₂, whose shell is empty, and in LiCoO₂, whose cobalt has no moment, it is 6.5 eV where HSE06 gives 4.2.", "The study in r²SCAN has these doubts. At a charge of +3 the search missed a lower structure, that of the next charge, so its energy and levels aren't settled. The hybrid ran only on its structures, so a level beside a charge of +3 isn't settled here either.", "As the Fermi level rises through the gap, the defect's charge seems to go from +4 to +1, then 0. (+4/+1) isn't settled, and came out 1.90 eV above the valence-band top and 2.84 eV below the conduction-band bottom. It takes more than one electron at once (negative U), and there the charge +3 lies 0.70 eV higher and +2 lies 0.86 eV higher. (+1/0) lies 2.69 eV above the valence-band top and 2.06 eV below the conduction-band bottom. No negative state was found to be stable in the gap.", "Counting from the valence-band top, the study from r²SCAN+rVV10's energies, in HSE06's gap of 3.1 eV, has (+4/0) at 1.23 eV. That puts (+4/0) 1.88 eV below HSE06's conduction-band bottom. Not all of that study's levels are settled.", "At a charge of 0, it has 1 V at 1.97 Å, where O had 1 V at 1.57 Å. At a charge of +1, with one unpaired electron and 82% of the atoms' spin on one S and one V, it has 1 V at 2.16 Å, where O had 1 V at 1.57 Å. At a charge of +4, it has 2 O at 1.64 to 1.68 Å, where O had 1 V at 1.57 Å (of which 1 V is now 2.59 Å away), and lies 1.2 Å off the site, and one V atom has moved 0.9 Å away from the defect's site.", "At a charge of +1, DD-RSH-CAM leaves a force of 4.9 eV/Å, net of any in the perfect cell, on an atom, so that state might gain up to some tenths of an eV by relaxing.", "The remaining notes are on the crystal's structure and ground state.", "The crystal lies 21 meV per atom above another structure of this formula, one from the Materials Project in space group P4/n too but with its atoms arranged differently."]}, "run_times": {"this_property": ["Our DFT code, r²SCAN DFPT permittivity and Born charges with their ground state (14 atoms, 90 k-points, further k-points of its own for the field's response): 10 s on 16 vCPUs (AMD EPYC).", "Our DFT code, RPA@r²SCAN dielectric matrix at one q-point with its ground state (14 atoms, 4 k-points, 658 empty bands, 150 eV screening cutoff): 10 s on 16 vCPUs (AMD EPYC).", "Our DFT code, DD-RSH-CAM single point (14 atoms, 54 k-points): 24 s on 16 vCPUs (AMD EPYC).", "Our DFT code, DD-RSH-CAM's screened stand-in single point with band energies (14 atoms, 54 k-points, bands at 1 k-point): 35 s on 16 vCPUs (AMD EPYC).", "Our DFT code, r²SCAN single point, 2 runs (14 atoms): 7 s (54 k-points) and 11 s (216 k-points) on 4 vCPUs (AMD EPYC).", "Our DFT code, r²SCAN single point with band energies, 3 runs (14 atoms): from 6 s (54 k-points, bands at 6 k-points) to 12 s (54 k-points, bands at 67 k-points) on 4 vCPUs (AMD EPYC), summing to 28 s.", "Our DFT code, HSE06 single point with band energies (14 atoms, 54 k-points, bands at 1 k-point): 34 s on 16 vCPUs (AMD EPYC).", "Our DFT code, r²SCAN DFPT Γ-point phonons, permittivity and Born charges with their ground state (14 atoms, 90 k-points, further k-points of its own for the field's response): 34 s on 16 vCPUs (AMD EPYC).", "pydefect, finite-size charge corrections, 31 runs: 2 to 3 s each on 4 vCPUs, summing to 73 s.", "Its runs, timed or not, include those on the perfect crystal, and the semilocal search for the defect's structures."]}}